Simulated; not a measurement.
{"formula": "CaHfTi2O7", "space_group": "P-1", "property": "point defect", "of": {"defect": "Al on Hf's site", "site": ["Hf", "2i", 0.4993, 0.7551, 0.9739]}, "method": {"name": "r²SCAN supercell at one k-point, searched from several starting structures in PBEsol, relaxed in VASP, given its energies by single points in our DFT code, corrected for its size, and set against HSE06's band edges", "program": "VASP 6.6.1 for the supercells' structures, with our DFT code for their energies, our DFT code for the band edges and the permittivity, and pydefect 0.10.1 for the correction", "known_error": "Twenty-four acceptors' levels were 0.26 eV from measured ones on average, and mostly too deep; formation energies were 0.5 eV off for Schottky and Frenkel pairs, nearly all in halides, and a like calculation of neutral oxygen vacancies was 0.8 eV off. All those tests but the oxygen vacancies' had VASP's energies for the supercells, and not our DFT code's. The cells weren't relaxed again in our DFT code, which would usually change the energies only slightly."}, "notes": ["The remaining notes are on the crystal's structure and ground state.", "In a wide-gap oxide of Ti, V, Nb, Ta, Mo or W, the gap in r²SCAN is typically 0 to 15% below the measured edge of absorption, by our tests."], "structure": {"cell": {"a": 7.188, "b": 7.216, "c": 11.335, "alpha": 81.03, "beta": 80.87, "gamma": 60.64}, "sites": [["Ca", "2i", 0.0002, 0.2451, 0.0095], ["Ca", "2i", 0.2527, 0.4995, 0.4998], ["Hf", "2i", 0.2544, 0.9989, 0.4756], ["Hf", "2i", 0.4993, 0.7551, 0.9739], ["Ti", "2i", 0.0838, 0.4774, 0.2531], ["Ti", "2i", 0.1272, 0.8768, 0.2454], ["Ti", "2i", 0.3589, 0.6341, 0.7475], ["Ti", "2i", 0.374, 0.1287, 0.7515], ["O", "2i", 0.0381, 0.882, 0.4178], ["O", "2i", 0.0666, 0.2226, 0.7858], ["O", "2i", 0.0775, 0.838, 0.7825], ["O", "2i", 0.1111, 0.3256, 0.4015], ["O", "2i", 0.1655, 0.3927, 0.1032], ["O", "2i", 0.2111, 0.8764, 0.0706], ["O", "2i", 0.2444, 0.4458, 0.7219], ["O", "2i", 0.2991, 0.5553, 0.2784], ["O", "2i", 0.3397, 0.9248, 0.2933], ["O", "2i", 0.3774, 0.1166, 0.5823], ["O", "2i", 0.3798, 0.705, 0.5734], ["O", "2i", 0.3808, 0.1247, 0.9207], ["O", "2i", 0.3841, 0.5344, 0.9163], ["O", "2i", 0.4438, 0.8353, 0.792]], "relaxed_in": "r²SCAN", "starting_structure": "a guess, made by putting other elements into another crystal's structure, and relaxing or resizing it with learned potentials"}, "values": {"host_band_gap_eV": 4.63, "stable_charges": [3, 2, 1, -1], "transition_levels": [{"charges": "+3/+2", "above_valence_band_eV": 1.08, "below_conduction_band_eV": 3.55}, {"charges": "+2/+1", "above_valence_band_eV": 1.26, "below_conduction_band_eV": 3.37}, {"charges": "+1/-1", "above_valence_band_eV": 1.38, "below_conduction_band_eV": 3.26}], "formation_energy_with_fermi_level_at_valence_band_top_eV": {"+3": -1.64, "+2": -0.55, "+1": null, "-1": 3.46}, "formation_energy_with_fermi_level_in_mid_gap_eV": 1.14, "growth_for_these_energies": {"favours_the_defect": "most", "chemical_potentials_from_elements_at_0_K_eV": {"Al": -6.62, "Hf": -9.25}, "in_equilibrium_with": ["O₂ gas at 1000 K and 1 bar", "solid CaTi₂O₅ (structure by analogy)", "solid Al₂O₃ from the Materials Project"]}, "unpaired_electrons": {"+3": 0, "+2": 1, "+1": null, "-1": 0}}, "ground_state": {"method": "r²SCAN", "program": "our DFT code", "energy_above_hull_meV_per_atom": 0, "magnetic_order": "none"}, "notes_on_the_results": {"notes": ["Charges from +3 to −1 were calculated, in a supercell of 132 atoms whose images lie 12.4 Å apart. There, at one mean-value k-point, away from Γ, VASP relaxed 18 defect structures with PBEsol, and then, with r²SCAN, the best at each charge that the defect held. A relaxation stops, often at its first step in the second functional, once it is predicted to gain under 4 meV more in the first or 8 meV in the second, and that gain is counted. One that runs out of steps may have up to 50 meV left. The size correction (after Kumagai and Oba) uses a static permittivity of 37 to 56 by axis. Of two sites it is on the one that is lowest at a charge of −1, by 0.23 eV in PBEsol. Its other charges were started only there, and on another site its levels may differ.", "Aligned by the mean electrostatic potential, HSE06's valence-band top lies 0.68 eV below r²SCAN's, and its conduction-band bottom 0.56 eV above r²SCAN's, whose gap is 3.39 eV with the supercell's settings. These values leave out spin–orbit coupling, which hardly changes the ground state's gap. Unless it is said below, a deep level stays put while those edges move, so its depth changes by that edge's shift.", "The formation energies and levels are from single points in our DFT code with r²SCAN, at the same k-point, on the structures that VASP relaxed: the perfect cell's and the defect's at charges of +3, +2, +1, 0 and −1, and also as the trapped hole distorts it. The elements' energies are our DFT code's too, as the chemical potentials are. The structures, the spins, the orbitals that decide which states count and the relaxation that follows a capture are VASP's. So are r²SCAN's own gap and band edges above.", "The level (+1/−1) takes more than one electron at once (negative U), and there the charge 0 lies 0.22 eV higher with its hole self-trapped (and its self-interaction taken out).", "At a charge of −1, it has 5 O at 1.85 to 2.05 Å, where Hf had 7 O at 2.02 to 2.37 Å (of which 2 O are now 2.75 to 2.86 Å away), and lies 0.3 Å off the site. At a charge of +1, it has 6 O at 1.86 to 2.09 Å, where Hf had 7 O at 2.02 to 2.37 Å (of which 1 O is now 2.80 Å away), and lies 0.4 Å off the site, and one O atom has moved 1.0 Å off its site, and two O have formed a bond of 1.51 Å. At a charge of +2, with one unpaired electron and 74% of the atoms' spin on two O, it has 6 O at 1.85 to 2.13 Å, where Hf had 7 O at 2.02 to 2.37 Å (of which 1 O is now 2.93 Å away), and lies 0.5 Å off the site, and one O atom has moved 1.1 Å off its site, and two O have formed a bond of 1.38 Å. At a charge of +3, it has 6 O at 1.84 to 2.13 Å, where Hf had 7 O at 2.02 to 2.37 Å (of which 1 O is now 3.05 Å away), and lies 0.7 Å off the site, and one O atom has moved 1.3 Å off its site, and two O have formed a bond of 1.48 Å.", "The following capture's numbers are only for information, and aren't settled, since one of its two states is never stable. At a charge of 0 the defect can capture an electron from the conduction-band bottom, which frees 3.48 eV. The atoms then move, by 2.7 amu^½ Å in mass-weighted distance, and give 1.14 eV to phonons, so the emission peaks at 2.34 eV. Of that relaxation, 0.28 eV is the correction for the cell's size, mostly for the ions' polarisation beyond it. The motion and its forces are only those within the cell. By the forces that set off that motion, the phonons' mean energy is 58 meV, and so the Huang–Rhys factor is 20. That makes the band 0.61 eV wide at half its height in the cold, and 0.68 eV at 300 K. The two states' parabolas cross 1.2 eV up, which is the classical barrier to capture without light. Any error in HSE06's gap passes into these energies. This capture is at the level (0/−1), 1.15 eV above the valence-band top and 3.48 eV below the conduction-band bottom. That isn't among the levels above, since the state at a charge of 0 misses being stable by 0.22 eV where it comes nearest. In that state the hole traps itself. 66% of its orbital is on one O, with 15% in all on two more O nearby. The first O's bond to Ti, of 1.83 Å, lengthens by 0.16 Å, its bond to Hf, of 2.00 Å, lengthens by 0.07 Å, and its bond to Ca, of 2.42 Å, lengthens by 0.05 Å.", "With the Fermi level at the valence-band top, the formation energy is 2.30 eV at a charge of 0. By these runs that charge is never stable.", "O₂ is taken as no richer than at 1000 K and 1 bar, and all else is at 0 K. With the Fermi level near enough to the valence-band top, or less than 1.17 eV below the conduction-band bottom, its energy is below zero, so it would form until it had pushed the Fermi level back.", "The charge +2 is stable by only 0.09 eV, which is within this method's error, so it may not be stable at all. This Al has no valence electron left to give once the defect's charge is −1, so at +1 and +3 the further holes are on the host's atoms. Only the nearest neighbours are listed, so longer bonds may be left out. In such a compound of Ti, HSE06's gap may be too wide as well as too narrow, and the levels' depths err with it. The edges' error also passes into the formation energies of charged states, and of those with a shallow or localised carrier.", "With two or more holes, this defect may have a lower structure than the search found, since two O atoms can then bond, and not every pair was tried. So the values that this is likeliest to change aren't given, and the others are for the structures that were found."]}, "run_times": {"this_property": ["Our DFT code, r²SCAN single point (44 atoms, 24 k-points): 7 s on 16 vCPUs (AMD EPYC).", "Our DFT code, HSE06 single point with band energies (44 atoms, 12 k-points, bands at 5 k-points): 4.2 min on 16 vCPUs (AMD EPYC).", "Our DFT code, r²SCAN single point with band energies (44 atoms, 48 k-points, bands at 4 k-points): 13 s on 16 vCPUs (AMD EPYC).", "Our DFT code, r²SCAN DFPT Γ-point phonons, permittivity and Born charges with their ground state (44 atoms, 24 k-points, further k-points of its own for the field's response): 12 min on 16 vCPUs (Intel Xeon).", "pydefect, finite-size charge corrections, 31 runs: 2 to 4 s each on 4 vCPUs, summing to 76 s.", "Our DFT code, r²SCAN single point, 7 runs (132 atoms, 1 k-point): from 65 s (charged cell) to 8.9 min (spin-polarised, charged cell) on 4 vCPUs (Intel Xeon), summing to 26 min.", "Our DFT code, r²SCAN single point with band energies (44 atoms, 48 k-points, bands at 13 k-points): 6.5 min on 4 vCPUs (Intel Xeon).", "Its runs, timed or not, include those on the perfect crystal, and any on an element, but not those behind its hull of competing phases."]}}